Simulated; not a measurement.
{"formula": "PtRhSbO6", "space_group": "P-31c", "property": "relaxed structure and formation energy", "method": {"name": "r²SCAN", "program": "dft", "known_error": "On oxides and halides in our tests, it missed measured formation enthalpies by 0.07 eV per atom and volumes by 1% on average. Its competing phases and elements may have used any of our builds. Put on one zero, their energies agreed within 0.13 meV per atom in nine of ten, but about one magnetic run in fifty ended in another state."}, "notes": ["A learned potential took the relaxation's first steps, and DFT finished it. No distortion of lower symmetry was looked for, except any that an order of spins or orbitals brings, so the crystal may be unstable against one.", "The values with spin–orbit coupling rest on a further run, with no atom moved. All the others leave it out.", "The hull is built from a list of measured and predicted phases of these elements, in the same method. Most of those were relaxed by a learned potential and then loosely by DFT, which in a few left the potential's cell as it was.", "In our tests the cohesive energies of 22 transition metals missed by 0.4 eV per atom on average, and a compound carries its elements' errors in proportion.", "The formation energy is relative to fcc Pt, fcc Rh, rhombohedral Sb and O₂ molecules.", "Our list of phases has no other structure of this formula, so none was compared."], "caution": "Some of these results are doubtful; see the notes after them.", "values": {"formation_energy_eV_per_atom": -0.989, "energy_above_hull_meV_per_atom": 89, "cohesive_energy_eV_per_atom": 4.4, "band_gap_eV": 0.8, "gap_is_direct": false, "least_direct_gap_eV": 0.84, "density_g_per_cm3": 8.71, "volume_Å3_per_atom": 10.93, "magnetic_order": "none", "formation_energy_with_spin_orbit_eV_per_atom": -0.996, "band_gap_with_spin_orbit_eV": 0.8, "least_direct_gap_with_spin_orbit_eV": 0.84, "dimensions_of_bonding": 3, "is_polar": false, "nearest_neighbours_Å": {"Sb–O": 1.99, "Pt–O": 2.01, "Rh–O": 2.07}, "neighbours": {"Pt": "6 O at 2.01 Å [PtO₆ octahedron, angles 84 to 94°]", "Rh": "6 O at 2.07 Å [RhO₆ octahedron, angles 85 to 95°]", "Sb": "6 O at 1.99 Å [SbO₆ octahedron, angles 85 to 94°]", "O": "1 Sb at 1.99 Å, 1 Pt at 2.01 Å and 1 Rh at 2.07 Å"}, "shortest_distances_of_other_pairs_Å": {"Pt–Sb": 2.97, "Pt–Rh": 3.66, "Rh–Sb": 3.66}, "lowest_mixture_of_other_formulas": [{"formula": "RhSbO4", "space_group": "I4_1md", "share_of_atoms": 0.667, "formation_energy_eV_per_atom": -1.304, "structure_is_from": "the Materials Project"}, {"formula": "PtO2", "space_group": "Pnnm", "share_of_atoms": 0.333, "formation_energy_eV_per_atom": -0.625, "structure_is_from": "the Materials Project"}], "energy_above_that_mixture_meV_per_atom": 89}, "structure": {"cell": {"a": 5.143, "c": 8.589}, "sites": [["Pt", "2c", "1/3", "2/3", 0.25], ["Rh", "2b", 0, 0, 0], ["Sb", "2d", "2/3", "1/3", 0.25], ["O", "12i", 0.0029, 0.3452, 0.6256]], "relaxed_in": "r²SCAN", "before_relaxation": {"source": "a calculated one from the Alexandria database", "space_group": "P-31c", "cell": {"a": 5.205, "c": 8.738}, "sites": [["Pt", "2c", "1/3", "2/3", 0.25], ["Rh", "2b", 0, 0, 0], ["Sb", "2d", "2/3", "1/3", 0.25], ["O", "12i", 0.002, 0.3464, 0.6243]]}}, "notes_on_the_results": {"notes": ["Through its 6 O, Pt shares edges with 3 Sb, and corners with 6 Rh. Through its 6 O, Rh shares corners with 6 Pt and 6 Sb. Through its 6 O, Sb shares edges with 3 Pt, and corners with 6 Rh.", "No moments survive from a start with parallel spins.", "The band gap is indirect, from a point near k = (0.67, −0.33, 0.44) to a point near k = (0.4, 0.19, 0.41). At their nearest, the two edges' k-points lie 0.21 Å⁻¹ apart. The least direct gap lies at a point near k = (0.63, −0.26, 0.49). Here k is in the reciprocal axes of the conventional cell.", "In our tests on compounds of Rh, Ir, Pd, Pt or Au with oxygen or a halogen, so narrow a gap in r²SCAN was typically 45 to 65% narrower than HSE06's, which may itself be too wide."]}, "run_times": {"relaxation_and_ground_state": ["The learned potential PET-MAD, first guess at the structure, which DFT may not use (18 atoms): 13 s on 4 vCPUs (AMD EPYC).", "r²SCAN single point, 4 runs (18 atoms): from 8 s (75 k-points) to 18 s (384 k-points) on 4 vCPUs (AMD EPYC), summing to 53 s.", "r²SCAN relaxation (18 atoms, 144 k-points, 5 steps): 9 s on 16 vCPUs (AMD EPYC).", "r²SCAN single point with band energies (18 atoms, 144 k-points, bands at 90 k-points): 9 s on 16 vCPUs (AMD EPYC).", "r²SCAN single point with band energies, 3 runs (18 atoms, 144 k-points): from 12 s (bands at 6 k-points) to 17 s (bands at 30 k-points) on 4 vCPUs (AMD EPYC), summing to 45 s.", "r²SCAN+SOC single point with band energies (18 atoms, 75 k-points, bands at 13 k-points): 11 s on 16 vCPUs (AMD EPYC).", "Together these used 15 vCPU-minutes."]}}